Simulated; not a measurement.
{"formula": "CsYZnSe3", "space_group": "Cmcm", "property": "the gap and the moments in HISS, a hybrid with two range separations", "method": {"name": "a middle-range hybrid, starting from the crystal as relaxed in r²SCAN+rVV10", "program": "dft", "run_in": "HISS", "in_general": "HISS has exact exchange only at middle range (Lucero et al., 2012). Spin–orbit coupling and zero-point motion are left out. Allowing for those, in our tests it usually beat HSE06 in main-group semiconductors above 1.5 eV (tetrahedral ones mostly within 0.3), copper and silver halides, and wide-gap ionic crystals, though there it stays too narrow. Narrower gaps were too wide, and transition-metal oxides' by up to 3 eV. The DFT code gives the levels and the moments, and our own scripts find the band edges among them.", "caveats": ["The authors of HISS fitted its three parameters partly to the band gaps of a small set of solids, and this crystal may have been among them."]}, "notes": ["The DFT code calculated the crystal as relaxed in r²SCAN+rVV10, with no atom moved, in HISS, which has exact exchange only at middle range, on PBE: at most 36%, where two electrons are 0.8 Å apart, and none where they meet or are far apart."], "structure": {"cell": {"a": 4.129, "b": 15.784, "c": 10.908}, "sites": [["Cs", "4c", 0, 0.2589, 0.25], ["Y", "4a", 0, 0, 0], ["Zn", "4c", 0, 0.5409, 0.25], ["Se", "4c", 0, 0.946, 0.25], ["Se", "8f", 0, 0.3807, 0.5587]], "relaxed_in": "r²SCAN+rVV10", "starting_structure": "a measured one from the Crystallography Open Database"}, "values": {"band_gap_by_HISS_in_eV": 3.43, "excess_of_the_least_direct_gap_over_the_band_gap_by_HISS_in_eV": 0.1}, "notes_on_the_results": {"notes": ["Band gap (HISS): 3.43 eV, indirect, from Γ to the zone-boundary point k = (0, 1, 0). The least direct gap is 3.53 eV, at Γ. r²SCAN+rVV10's own gap is 2.55 eV, and its least direct gap is 2.60 eV. Here k is in the reciprocal axes of the conventional cell."]}, "run_times": {"this_calculation": ["HISS single point with band energies (12 atoms, 48 k-points, bands at 1 k-point): 1.7 min on 16 vCPUs (AMD EPYC)."]}}